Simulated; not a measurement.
{"material": "Ta₂Ni on Ge(001)", "family": "metallic compounds on silicon and germanium", "design": {"semiconductor": "Ge", "face": "(001)", "contact": "Ta2Ni"}, "name": "Ta₂Ni on Ge(001)", "semiconductor": "Ge", "semiconductor_face": "(001)", "contact": "Ta2Ni", "contact_structure": "relaxed from COD 1524530", "contact_space_group": "I4/mcm", "spin": "none, so any magnetic order is left out", "terminating_element": null, "segregated_element": null, "method": "Periodic cells of alternating semiconductor and contact, each with two interfaces and its own orientation of the contact, which takes the strain. The learned potential PET-MAD chose each cell's endings and arrangement. Our DFT code then relaxed all but the semiconductor's middle in r²SCAN (PAW, 480 eV). A barrier joins r²SCAN's Fermi level to the bulk's HSE06 band edges through the electrostatic potential in that middle, with spin–orbit coupling in the valence edge. It and the interface energy are means of the cell's two interfaces. The interface energy is against the bulk semiconductor and the strained contact, whose strain energy is the learned potential's, at the chemical potentials given, which are in the middle of any range that is left free, and against the pure element for any added atoms. That with no reservoir has each cell at the potentials that favour it least, of those that the two crystals allow. A relaxation has settled once its forces are under 0.12 eV/Å and the next step promises under 0.03 eV, or once they are under 0.35 eV/Å and two steps have gained under 0.03 eV.", "check_against_measurements": {"summary": "This method failed its comparison with measurements on such contacts. Against published barriers of 12 compound contacts on Si and Ge, half of them sputtered nitrides and most with one reading, it was 0.30 eV off (root mean square). The difference between two contacts was 0.36 eV off, which is worse than the 0.26 eV of predicting none, and had the right sign in only 7 of 18 pairs that differ by 0.2 eV or more. Three of the nitrides, including the worst miss, had an amorphous layer at the interface, which the calculation lacks, but it fails without them too. SiGe and interface energies are unchecked. So these values are this method's, and aren't known to be a real contact's.", "properties": {}}, "known_limit": "In the comparison with measurements, six of the seven contacts on Ge whose electron barriers were calculated under 0.35 eV measure 0.49 to 0.60 eV. So a low calculated electron barrier on Ge, or a high one for holes, is probably not a real contact's.", "notes": ["every interface is clean and at 0 K; the search lets the outer 3 to 4 Å of each crystal mix, which for a reactive metal can take up most or all of the contact, as that may be only 11 Å thick", "the search is short and can miss the lowest arrangement, and the barriers have no image lowering or band bending", "the k-mesh is shifted to leave out the zone's centre, so states at a band's very edge aren't sampled; a negative barrier means that the Fermi level lies in the band, and its size is rough", "VASP supplied the band edges' small steps from the k-mesh to the true extrema, and the spin–orbit shift"], "caution": "Some of these results are doubtful; see the notes after them.", "electron_barrier_eV": 0.59, "hole_barrier_eV": 0.06, "hse06_band_gap_eV": 0.65, "interface_energy_J_per_m2": 0.65, "interface_energy_with_no_reservoir_J_per_m2": 0.87, "values_are": "means over the cells", "cells_without_a_result": 0, "barrier_standard_error_eV": 0.08, "barrier_standard_error_is": "from the 0.14 eV by which such a contact's cells usually scatter", "chemical_potentials_against_the_elements_eV": {"Ge": 0.0, "Ta": -0.19, "Ni": -0.38}, "cells": [{"contact_face": "(101)", "contact_strains_percent": [2.1, -2.7], "area_angstrom2": 96.6, "formula": "Ge91Ni28Ta54", "electron_barrier_eV": 0.57, "hole_barrier_eV": 0.08, "interface_energy_J_per_m2": 0.68, "rough_electron_barriers_at_the_semiconductors_upper_and_lower_faces_from_the_field_in_its_middle_eV": [0.48, 0.66], "depth_of_the_deepest_atom_whose_bonding_differs_from_the_bulks_angstrom": 4.2, "k_mesh": [4, 2, 1], "largest_force_eV_per_angstrom": 0.109, "relaxation_settled": true, "thickest_mixed_layer_angstrom": 1.8, "contact_atoms": 82, "contact_atoms_over_3.6_angstrom_from_the_semiconductors": 43, "structure_from_the_learned_potential": {"lattice_angstrom": [[8.027, 0.0, 0.0], [0.0, 12.04, 0.0], [1.649, 3.322, 33.781]], "species": ["Ta", "Ta", "Ta", "Ta", "Ni", "Ni", "Ni", "Ni", "Ta", "Ta", "Ta", "Ta", "Ta", "Ta", "Ta", "Ta", "Ge", "Ni", "Ge", "Ni", "Ge", "Ge", "Ta", "Ta", "Ge", "Ge", "Ni", "Ge", "Ge", "Ge", "Ge", "Ge", "Ge", "Ge", "Ge", "Ge", "Ge", "Ge", "Ge", "Ge", "Ge", "Ge", "Ge", "Ge", "Ge", "Ge", "Ge", "Ge", "Ge", "Ge", "Ge", "Ge", "Ge", "Ge", "Ge", "Ge", "Ge", "Ge", "Ge", "Ge", "Ge", "Ge", "Ge", "Ge", "Ge", "Ge", "Ge", "Ge", "Ge", "Ge", "Ge", "Ge", "Ge", "Ge", "Ge", "Ge", "Ge", "Ge", "Ge", "Ge", "Ge", "Ge", "Ge", "Ge", "Ge", "Ge", "Ge", "Ge", "Ge", "Ge", "Ge", "Ge", "Ge", "Ge", "Ge", "Ge", "Ge", "Ge", "Ge", "Ge", "Ge", "Ge", "Ge", "Ge", "Ge", "Ni", "Ge", "Ge", "Ge", "Ni", "Ge", "Ge", "Ge", "Ta", "Ta", "Ta", "Ge", "Ta", "Ni", "Ni", "Ni", "Ta", "Ta", "Ta", "Ta", "Ta", "Ta", "Ta", "Ta", "Ni", "Ni", "Ni", "Ni", "Ta", "Ta", "Ta", "Ta", "Ta", "Ta", "Ta", "Ta", "Ni", "Ni", "Ni", "Ni", "Ta", "Ta", "Ta", "Ta", "Ta", "Ta", "Ta", "Ta", "Ni", "Ni", "Ni", "Ni", "Ta", "Ta", "Ta", "Ta", "Ta", "Ta", "Ta", "Ta", "Ni", "Ni", "Ni", "Ni", "Ta", "Ta", "Ta", "Ta"], "cartesian_positions_angstrom": [[0.125, 6.35, -13.116], [4.084, 3.331, -13.022], [4.204, 9.295, -13.059], [0.162, 0.25, -12.961], [1.651, 4.242, -12.678], [5.753, 7.23, -12.654], [1.772, 10.28, -12.636], [5.727, 1.265, -12.567], [3.264, 6.283, -12.454], [7.221, 3.339, -12.392], [3.284, 0.31, -12.397], [7.317, 9.298, -12.441], [5.759, 11.152, -11.113], [1.684, 8.218, -11.099], [1.664, 2.151, -11.072], [5.618, 5.214, -10.964], [0.63, 5.163, -10.766], [7.353, 7.154, -10.714], [4.535, 2.322, -10.627], [2.98, 4.248, -10.615], [7.239, 1.361, -10.61], [3.304, 10.246, -10.63], [5.022, 8.256, -10.509], [0.909, 11.303, -10.392], [3.321, 6.344, -9.818], [7.354, 9.37, -9.727], [3.664, 0.322, -9.67], [5.952, 0.174, -8.69], [1.955, 3.575, -8.512], [6.205, 6.861, -8.516], [5.911, 4.232, -8.488], [1.809, 0.994, -8.459], [2.066, 7.98, -8.459], [4.192, 8.094, -7.239], [3.885, 0.156, -7.179], [8.039, 7.861, -7.086], [7.935, 0.0, -7.172], [7.96, 3.972, -7.123], [3.946, 4.014, -7.043], [4.023, 2.041, -5.634], [3.999, 6.091, -5.713], [4.033, 10.107, -5.765], [-0.03, 1.982, -5.679], [0.028, 5.932, -5.618], [-0.011, 9.976, -5.74], [6.02, 10.033, -4.257], [6.02, 2.007, -4.257], [6.02, 6.02, -4.257], [2.007, 10.033, -4.257], [2.007, 2.007, -4.257], [2.007, 6.02, -4.257], [6.02, 12.04, -2.838], [6.02, 4.013, -2.838], [6.02, 8.027, -2.838], [2.007, 12.04, -2.838], [2.007, 4.013, -2.838], [2.007, 8.027, -2.838], [0.0, 8.027, -1.419], [0.0, 0.0, -1.419], [0.0, 4.013, -1.419], [4.013, 8.027, -1.419], [4.013, 0.0, -1.419], [4.013, 4.013, -1.419], [0.0, 10.033, 0.0], [0.0, 2.007, 0.0], [0.0, 6.02, 0.0], [4.013, 10.033, 0.0], [4.013, 2.007, 0.0], [4.013, 6.02, 0.0], [2.007, 6.02, 1.419], [2.007, 10.033, 1.419], [2.007, 2.007, 1.419], [6.02, 6.02, 1.419], [6.02, 10.033, 1.419], [6.02, 2.007, 1.419], [2.007, 8.027, 2.838], [2.007, 12.04, 2.838], [2.007, 4.013, 2.838], [6.02, 8.027, 2.838], [6.02, 12.04, 2.838], [6.02, 4.013, 2.838], [4.013, 4.013, 4.257], [4.013, 8.027, 4.257], [4.013, 0.0, 4.257], [8.027, 4.013, 4.257], [8.027, 8.027, 4.257], [8.027, 0.0, 4.257], [3.998, 6.03, 5.742], [3.969, 10.045, 5.74], [4.012, 1.985, 5.621], [8.022, 5.996, 5.69], [8.059, 10.027, 5.709], [8.069, 2.033, 5.64], [2.054, 1.965, 7.07], [6.035, 10.105, 7.114], [6.02, 2.079, 6.955], [6.044, 5.963, 7.19], [1.951, 6.105, 7.176], [1.965, 10.008, 7.246], [2.162, 4.0, 8.473], [6.221, 8.018, 8.611], [1.684, 12.101, 8.605], [6.43, 0.336, 8.598], [1.965, 8.002, 8.91], [5.929, 3.889, 8.638], [5.709, 10.332, 9.455], [4.182, 6.834, 9.591], [4.086, 0.328, 9.532], [0.143, 3.257, 9.614], [8.007, 0.809, 10.259], [7.791, 6.673, 10.448], [3.802, 3.639, 10.413], [3.674, 9.677, 10.527], [2.096, 5.546, 11.205], [6.134, 2.487, 11.185], [6.024, 8.454, 11.254], [7.653, 10.583, 11.262], [2.092, 11.644, 11.274], [7.696, 4.572, 11.541], [3.72, 1.57, 11.521], [3.639, 7.602, 11.702], [5.265, 5.564, 11.859], [1.284, 8.552, 11.764], [5.244, 11.537, 11.948], [1.278, 2.512, 11.994], [7.698, 0.611, 13.131], [7.702, 6.655, 13.185], [3.713, 3.64, 13.169], [3.689, 9.663, 13.244], [1.237, 4.586, 13.434], [5.254, 1.575, 13.421], [1.224, 10.58, 13.429], [5.239, 7.566, 13.506], [6.833, 3.599, 13.764], [6.806, 9.65, 13.785], [2.781, 6.602, 13.831], [2.805, 0.613, 13.809], [5.219, 11.565, 15.012], [1.182, 8.533, 14.998], [5.232, 5.504, 15.018], [1.209, 2.525, 15.014], [6.791, 1.563, 15.358], [2.752, 10.592, 15.389], [6.772, 7.58, 15.388], [2.769, 4.564, 15.385], [4.352, 2.517, 15.716], [0.323, 11.55, 15.704], [4.326, 8.519, 15.753], [0.313, 5.516, 15.727], [6.752, 9.634, 16.919], [2.722, 6.61, 16.95], [6.76, 3.608, 16.944], [2.747, 0.611, 16.921], [0.298, 1.573, 17.28], [4.305, 10.601, 17.28], [0.275, 7.579, 17.29], [4.304, 4.572, 17.294], [5.873, 0.612, 17.625], [1.839, 9.631, 17.616], [5.856, 6.614, 17.637], [1.85, 3.619, 17.65], [0.256, 11.543, 18.811], [4.244, 8.518, 18.818], [0.244, 5.516, 18.867], [4.286, 2.518, 18.846], [1.86, 1.561, 19.184], [5.853, 10.574, 19.172], [1.8, 7.57, 19.192], [5.851, 4.572, 19.215], [7.43, 2.532, 19.572], [3.414, 11.561, 19.546], [7.375, 8.53, 19.55], [3.369, 5.511, 19.568]]}, "structure_relaxed_in_r2scan": {"lattice_angstrom": [[8.027, 0.0, 0.0], [0.0, 12.04, 0.0], [1.599, 3.326, 33.829]], "species": ["Ta", "Ta", "Ta", "Ta", "Ni", "Ni", "Ni", "Ni", "Ta", "Ta", "Ta", "Ta", "Ta", "Ta", "Ta", "Ta", "Ge", "Ni", "Ge", "Ni", "Ge", "Ge", "Ta", "Ta", "Ge", "Ge", "Ni", "Ge", "Ge", "Ge", "Ge", "Ge", "Ge", "Ge", "Ge", "Ge", "Ge", "Ge", "Ge", "Ge", "Ge", "Ge", "Ge", "Ge", "Ge", "Ge", "Ge", "Ge", "Ge", "Ge", "Ge", "Ge", "Ge", "Ge", "Ge", "Ge", "Ge", "Ge", "Ge", "Ge", "Ge", "Ge", "Ge", "Ge", "Ge", "Ge", "Ge", "Ge", "Ge", "Ge", "Ge", "Ge", "Ge", "Ge", "Ge", "Ge", "Ge", "Ge", "Ge", "Ge", "Ge", "Ge", "Ge", "Ge", "Ge", "Ge", "Ge", "Ge", "Ge", "Ge", "Ge", "Ge", "Ge", "Ge", "Ge", "Ge", "Ge", "Ge", "Ge", "Ge", "Ge", "Ge", "Ge", "Ge", "Ge", "Ni", "Ge", "Ge", "Ge", "Ni", "Ge", "Ge", "Ge", "Ta", "Ta", "Ta", "Ge", "Ta", "Ni", "Ni", "Ni", "Ta", "Ta", "Ta", "Ta", "Ta", "Ta", "Ta", "Ta", "Ni", "Ni", "Ni", "Ni", "Ta", "Ta", "Ta", "Ta", "Ta", "Ta", "Ta", "Ta", "Ni", "Ni", "Ni", "Ni", "Ta", "Ta", "Ta", "Ta", "Ta", "Ta", "Ta", "Ta", "Ni", "Ni", "Ni", "Ni", "Ta", "Ta", "Ta", "Ta", "Ta", "Ta", "Ta", "Ta", "Ni", "Ni", "Ni", "Ni", "Ta", "Ta", "Ta", "Ta"], "cartesian_positions_angstrom": [[0.118, 6.331, -13.111], [4.086, 3.33, -13.0], [4.209, 9.306, -13.087], [0.158, 0.254, -12.958], [1.661, 4.229, -12.727], [5.718, 7.222, -12.7], [1.759, 10.285, -12.684], [5.72, 1.257, -12.608], [3.256, 6.268, -12.457], [7.209, 3.332, -12.425], [3.287, 0.316, -12.39], [7.322, 9.294, -12.487], [5.752, 11.144, -11.135], [1.694, 8.218, -11.134], [1.651, 2.148, -11.08], [5.631, 5.177, -10.994], [0.614, 5.11, -10.772], [7.346, 7.138, -10.762], [4.539, 2.333, -10.599], [2.924, 4.269, -10.636], [7.248, 1.345, -10.626], [3.312, 10.241, -10.619], [4.978, 8.234, -10.575], [0.908, 11.277, -10.399], [3.309, 6.332, -9.786], [7.317, 9.351, -9.781], [3.701, 0.315, -9.643], [5.981, 0.124, -8.694], [1.985, 3.577, -8.507], [6.172, 6.957, -8.539], [5.926, 4.299, -8.479], [1.82, 0.99, -8.47], [2.022, 8.078, -8.485], [4.14, 8.072, -7.22], [3.874, 0.151, -7.156], [8.032, 7.872, -7.067], [7.945, 0.01, -7.154], [7.976, 3.986, -7.136], [3.965, 4.013, -7.046], [4.03, 2.047, -5.633], [3.996, 6.074, -5.704], [4.04, 10.092, -5.753], [-0.027, 2.006, -5.673], [0.022, 5.936, -5.619], [-0.009, 9.98, -5.722], [6.02, 10.033, -4.257], [6.02, 2.007, -4.257], [6.02, 6.02, -4.257], [2.007, 10.033, -4.257], [2.007, 2.007, -4.257], [2.007, 6.02, -4.257], [6.02, 12.04, -2.838], [6.02, 4.013, -2.838], [6.02, 8.027, -2.838], [2.007, 12.04, -2.838], [2.007, 4.013, -2.838], [2.007, 8.027, -2.838], [0.0, 8.027, -1.419], [0.0, 0.0, -1.419], [0.0, 4.013, -1.419], [4.013, 8.027, -1.419], [4.013, 0.0, -1.419], [4.013, 4.013, -1.419], [0.0, 10.033, 0.0], [0.0, 2.007, 0.0], [0.0, 6.02, 0.0], [4.013, 10.033, 0.0], [4.013, 2.007, 0.0], [4.013, 6.02, 0.0], [2.007, 6.02, 1.419], [2.007, 10.033, 1.419], [2.007, 2.007, 1.419], [6.02, 6.02, 1.419], [6.02, 10.033, 1.419], [6.02, 2.007, 1.419], [2.007, 8.027, 2.838], [2.007, 12.04, 2.838], [2.007, 4.013, 2.838], [6.02, 8.027, 2.838], [6.02, 12.04, 2.838], [6.02, 4.013, 2.838], [4.013, 4.013, 4.257], [4.013, 8.027, 4.257], [4.013, 0.0, 4.257], [8.027, 4.013, 4.257], [8.027, 8.027, 4.257], [8.027, 0.0, 4.257], [4.001, 6.035, 5.729], [3.96, 10.048, 5.737], [3.99, 1.984, 5.618], [8.031, 5.996, 5.666], [8.041, 10.024, 5.698], [8.05, 2.032, 5.651], [2.04, 1.957, 7.075], [6.03, 10.119, 7.106], [5.988, 2.059, 6.969], [6.059, 5.991, 7.146], [1.954, 6.102, 7.15], [1.942, 10.019, 7.22], [2.164, 4.002, 8.483], [6.267, 7.987, 8.625], [1.685, 12.093, 8.61], [6.408, 0.319, 8.628], [1.937, 8.0, 8.834], [5.973, 3.918, 8.6], [5.732, 10.276, 9.451], [4.15, 6.905, 9.651], [4.063, 0.308, 9.535], [0.14, 3.255, 9.628], [8.018, 0.807, 10.278], [7.809, 6.68, 10.458], [3.859, 3.615, 10.382], [3.674, 9.658, 10.55], [2.136, 5.529, 11.203], [6.178, 2.469, 11.226], [6.029, 8.448, 11.27], [7.675, 10.565, 11.222], [2.103, 11.628, 11.287], [7.71, 4.589, 11.573], [3.754, 1.554, 11.534], [3.648, 7.614, 11.786], [5.311, 5.564, 11.883], [1.344, 8.572, 11.769], [5.293, 11.531, 11.922], [1.324, 2.501, 11.959], [7.745, 0.598, 13.136], [7.74, 6.682, 13.194], [3.727, 3.66, 13.132], [3.746, 9.686, 13.277], [1.277, 4.593, 13.442], [5.301, 1.581, 13.433], [1.281, 10.562, 13.478], [5.287, 7.548, 13.535], [6.883, 3.596, 13.764], [6.834, 9.648, 13.769], [2.812, 6.589, 13.837], [2.843, 0.629, 13.812], [5.256, 11.559, 15.017], [1.213, 8.525, 15.029], [5.266, 5.475, 15.025], [1.231, 2.515, 15.035], [6.815, 1.56, 15.372], [2.776, 10.602, 15.419], [6.797, 7.588, 15.397], [2.79, 4.56, 15.396], [4.382, 2.52, 15.721], [0.366, 11.534, 15.733], [4.351, 8.509, 15.783], [0.332, 5.503, 15.735], [6.749, 9.643, 16.952], [2.712, 6.62, 16.986], [6.753, 3.628, 16.959], [2.746, 0.646, 16.956], [0.28, 1.57, 17.308], [4.302, 10.609, 17.299], [0.267, 7.57, 17.312], [4.282, 4.572, 17.326], [5.849, 0.635, 17.63], [1.83, 9.642, 17.635], [5.844, 6.614, 17.627], [1.825, 3.633, 17.658], [0.214, 11.526, 18.844], [4.225, 8.506, 18.835], [0.199, 5.505, 18.891], [4.229, 2.513, 18.874], [1.819, 1.572, 19.203], [5.812, 10.575, 19.196], [1.768, 7.569, 19.208], [5.806, 4.587, 19.242], [7.365, 2.547, 19.602], [3.362, 11.536, 19.581], [7.343, 8.5, 19.59], [3.323, 5.501, 19.612]]}}, {"contact_face": "(001)", "contact_strains_percent": [2.5, 2.5], "area_angstrom2": 80.5, "formula": "Ge77Ni26Ta40", "electron_barrier_eV": 0.61, "hole_barrier_eV": 0.04, "interface_energy_J_per_m2": 0.52, "rough_electron_barriers_at_the_semiconductors_upper_and_lower_faces_from_the_field_in_its_middle_eV": [0.69, 0.54], "depth_of_the_deepest_atom_whose_bonding_differs_from_the_bulks_angstrom": 5.6, "k_mesh": [4, 4, 1], "largest_force_eV_per_angstrom": 0.07, "relaxation_settled": true, "thickest_mixed_layer_angstrom": 1.7, "contact_atoms": 66, "contact_atoms_over_3.6_angstrom_from_the_semiconductors": 40, "structure_from_the_learned_potential": {"lattice_angstrom": [[4.013, 8.027, 0.0], [-8.027, 4.013, 0.0], [2.279, -1.873, 33.53]], "species": ["Ni", "Ni", "Ni", "Ni", "Ta", "Ta", "Ta", "Ta", "Ta", "Ta", "Ta", "Ta", "Ni", "Ni", "Ni", "Ni", "Ge", "Ge", "Ge", "Ge", "Ge", "Ge", "Ge", "Ge", "Ni", "Ge", "Ge", "Ge", "Ge", "Ge", "Ge", "Ge", "Ge", "Ge", "Ge", "Ge", "Ge", "Ge", "Ge", "Ge", "Ge", "Ge", "Ge", "Ge", "Ge", "Ge", "Ge", "Ge", "Ge", "Ge", "Ge", "Ge", "Ge", "Ge", "Ge", "Ge", "Ge", "Ge", "Ge", "Ge", "Ge", "Ge", "Ge", "Ge", "Ge", "Ge", "Ge", "Ge", "Ge", "Ge", "Ge", "Ge", "Ge", "Ge", "Ge", "Ge", "Ge", "Ge", "Ge", "Ge", "Ge", "Ge", "Ge", "Ge", "Ge", "Ge", "Ni", "Ge", "Ge", "Ge", "Ge", "Ge", "Ge", "Ge", "Ge", "Ni", "Ni", "Ni", "Ni", "Ta", "Ta", "Ta", "Ta", "Ta", "Ta", "Ta", "Ta", "Ni", "Ni", "Ni", "Ni", "Ta", "Ta", "Ta", "Ta", "Ta", "Ta", "Ta", "Ta", "Ni", "Ni", "Ni", "Ni", "Ta", "Ta", "Ta", "Ta", "Ta", "Ta", "Ta", "Ta", "Ni", "Ni", "Ni", "Ni", "Ta", "Ta", "Ta", "Ta", "Ta", "Ta", "Ta", "Ta"], "cartesian_positions_angstrom": [[-1.808, 9.769, -12.833], [-3.798, 5.745, -12.829], [0.197, 3.734, -12.814], [2.218, 7.752, -12.831], [-0.035, 1.329, -11.787], [-5.492, 4.077, -11.738], [-2.097, 7.436, -11.756], [0.513, 9.436, -11.756], [0.477, 6.128, -11.778], [-5.456, 7.467, -11.744], [-2.178, 4.013, -11.712], [-4.135, 10.082, -11.707], [-1.781, 9.776, -10.304], [-3.818, 5.782, -10.338], [0.194, 3.721, -10.315], [2.187, 7.722, -10.304], [-1.641, 1.987, -9.818], [-1.382, 5.722, -9.785], [-4.015, 3.354, -9.607], [-6.188, 5.84, -9.738], [2.036, 5.362, -9.761], [-3.607, 8.15, -9.63], [-0.177, 7.988, -9.573], [-7.388, 3.516, -9.548], [-1.767, 3.854, -8.554], [0.641, 3.04, -7.95], [3.251, 7.873, -7.429], [-3.715, 3.952, -7.114], [-3.312, 8.037, -7.124], [-0.726, 8.071, -7.13], [1.936, 5.081, -7.323], [-1.136, 4.021, -6.373], [-0.032, 9.985, -5.707], [-3.996, 6.048, -5.764], [-3.996, 10.094, -5.804], [0.023, 1.722, -5.77], [0.044, 6.141, -5.777], [2.007, 6.02, -4.257], [-2.007, 2.007, -4.257], [-2.007, 6.02, -4.257], [-2.007, 10.033, -4.257], [-6.02, 6.02, -4.257], [2.007, 8.027, -2.838], [-2.007, 4.013, -2.838], [-2.007, 8.027, -2.838], [-6.02, 4.013, -2.838], [-6.02, 8.027, -2.838], [-4.013, 8.027, -1.419], [0.0, 0.0, -1.419], [0.0, 4.013, -1.419], [0.0, 8.027, -1.419], [-4.013, 4.013, -1.419], [-4.013, 10.033, 0.0], [0.0, 2.007, 0.0], [0.0, 6.02, 0.0], [0.0, 10.033, 0.0], [-4.013, 6.02, 0.0], [-2.007, 6.02, 1.419], [-2.007, 10.033, 1.419], [-6.02, 6.02, 1.419], [2.007, 6.02, 1.419], [-2.007, 2.007, 1.419], [-2.007, 8.027, 2.838], [-6.02, 4.013, 2.838], [-6.02, 8.027, 2.838], [2.007, 8.027, 2.838], [-2.007, 4.013, 2.838], [0.0, 4.013, 4.257], [0.0, 8.027, 4.257], [-4.013, 4.013, 4.257], [-4.013, 8.027, 4.257], [0.0, 0.0, 4.257], [0.0, 5.998, 5.697], [-0.086, 10.05, 5.653], [-3.894, 6.03, 5.674], [-3.957, 10.04, 5.754], [-0.077, 1.991, 5.672], [-5.993, 5.989, 6.904], [2.01, 6.05, 7.146], [-2.135, 1.985, 7.098], [-1.953, 9.793, 7.274], [-1.92, 6.216, 7.267], [-5.972, 4.043, 8.342], [-5.71, 7.905, 8.358], [1.029, 8.02, 8.456], [-2.053, 4.028, 8.485], [-1.455, 8.004, 8.791], [-3.776, 7.618, 10.078], [-4.057, 4.08, 10.098], [-1.648, 1.411, 10.335], [-7.413, 4.267, 10.317], [0.882, 3.704, 10.318], [2.113, 6.059, 10.453], [-1.138, 9.74, 10.405], [-1.393, 6.305, 10.427], [-1.502, 3.874, 10.77], [0.49, 7.877, 10.836], [-5.539, 5.875, 10.987], [-3.551, 9.923, 11.024], [-3.243, 5.579, 12.313], [-3.24, 2.233, 12.358], [0.155, 2.162, 12.38], [-5.199, 8.217, 12.405], [-1.916, 8.168, 12.428], [0.226, 5.513, 12.395], [-5.85, 3.522, 12.42], [2.859, 7.621, 12.473], [-1.532, 3.884, 13.393], [0.474, 7.888, 13.428], [-5.535, 5.876, 13.478], [-3.531, 9.894, 13.501], [-1.265, 6.244, 14.696], [-7.285, 4.261, 14.727], [-3.887, 4.136, 14.685], [2.113, 6.128, 14.725], [-1.802, 1.519, 14.699], [-3.787, 7.504, 14.716], [0.844, 3.603, 14.707], [-1.146, 9.63, 14.71], [-5.536, 5.878, 15.892], [0.48, 7.887, 15.871], [-1.526, 3.876, 15.864], [-3.531, 9.892, 15.898], [-5.28, 8.255, 17.088], [-3.266, 2.242, 17.074], [0.111, 2.132, 17.084], [-1.892, 8.146, 17.085], [-5.798, 3.506, 17.086], [0.21, 5.511, 17.083], [-3.163, 5.607, 17.074], [2.853, 7.622, 17.088], [-1.525, 3.873, 18.277], [-3.532, 9.891, 18.286], [-5.539, 5.877, 18.292], [0.48, 7.888, 18.275], [-1.269, 6.256, 19.455], [-7.288, 4.247, 19.456], [-3.889, 4.13, 19.454], [2.111, 6.136, 19.452], [-1.788, 1.5, 19.457], [-3.799, 7.517, 19.461], [0.843, 3.601, 19.46], [-1.149, 9.625, 19.455]]}, "structure_relaxed_in_r2scan": {"lattice_angstrom": [[4.013, 8.027, 0.0], [-8.027, 4.013, 0.0], [2.288, -1.878, 33.54]], "species": ["Ni", "Ni", "Ni", "Ni", "Ta", "Ta", "Ta", "Ta", "Ta", "Ta", "Ta", "Ta", "Ni", "Ni", "Ni", "Ni", "Ge", "Ge", "Ge", "Ge", "Ge", "Ge", "Ge", "Ge", "Ni", "Ge", "Ge", "Ge", "Ge", "Ge", "Ge", "Ge", "Ge", "Ge", "Ge", "Ge", "Ge", "Ge", "Ge", "Ge", "Ge", "Ge", "Ge", "Ge", "Ge", "Ge", "Ge", "Ge", "Ge", "Ge", "Ge", "Ge", "Ge", "Ge", "Ge", "Ge", "Ge", "Ge", "Ge", "Ge", "Ge", "Ge", "Ge", "Ge", "Ge", "Ge", "Ge", "Ge", "Ge", "Ge", "Ge", "Ge", "Ge", "Ge", "Ge", "Ge", "Ge", "Ge", "Ge", "Ge", "Ge", "Ge", "Ge", "Ge", "Ge", "Ge", "Ni", "Ge", "Ge", "Ge", "Ge", "Ge", "Ge", "Ge", "Ge", "Ni", "Ni", "Ni", "Ni", "Ta", "Ta", "Ta", "Ta", "Ta", "Ta", "Ta", "Ta", "Ni", "Ni", "Ni", "Ni", "Ta", "Ta", "Ta", "Ta", "Ta", "Ta", "Ta", "Ta", "Ni", "Ni", "Ni", "Ni", "Ta", "Ta", "Ta", "Ta", "Ta", "Ta", "Ta", "Ta", "Ni", "Ni", "Ni", "Ni", "Ta", "Ta", "Ta", "Ta", "Ta", "Ta", "Ta", "Ta"], "cartesian_positions_angstrom": [[-1.809, 9.77, -12.875], [-3.807, 5.739, -12.864], [0.199, 3.742, -12.866], [2.208, 7.75, -12.884], [-0.065, 1.335, -11.836], [-5.518, 4.068, -11.738], [-2.113, 7.439, -11.771], [0.522, 9.444, -11.774], [0.484, 6.115, -11.801], [-5.449, 7.463, -11.772], [-2.175, 4.031, -11.73], [-4.126, 10.085, -11.711], [-1.771, 9.779, -10.338], [-3.831, 5.774, -10.353], [0.185, 3.746, -10.37], [2.174, 7.735, -10.375], [-1.607, 1.98, -9.839], [-1.381, 5.742, -9.78], [-4.008, 3.349, -9.635], [-6.197, 5.852, -9.752], [2.026, 5.373, -9.79], [-3.583, 8.138, -9.62], [-0.166, 8.005, -9.596], [-7.422, 3.503, -9.542], [-1.813, 3.854, -8.643], [0.708, 3.062, -7.966], [3.259, 7.854, -7.374], [-3.637, 3.932, -7.079], [-3.283, 8.021, -7.109], [-0.704, 8.042, -7.132], [1.982, 5.103, -7.36], [-1.097, 3.997, -6.459], [-0.024, 9.97, -5.712], [-3.976, 6.03, -5.772], [-3.988, 10.073, -5.783], [0.002, 1.722, -5.763], [-0.001, 6.115, -5.736], [2.007, 6.02, -4.257], [-2.007, 2.007, -4.257], [-2.007, 6.02, -4.257], [-2.007, 10.033, -4.257], [-6.02, 6.02, -4.257], [2.007, 8.027, -2.838], [-2.007, 4.013, -2.838], [-2.007, 8.027, -2.838], [-6.02, 4.013, -2.838], [-6.02, 8.027, -2.838], [-4.013, 8.027, -1.419], [0.0, 0.0, -1.419], [0.0, 4.013, -1.419], [0.0, 8.027, -1.419], [-4.013, 4.013, -1.419], [-4.013, 10.033, 0.0], [0.0, 2.007, 0.0], [0.0, 6.02, 0.0], [0.0, 10.033, 0.0], [-4.013, 6.02, 0.0], [-2.007, 6.02, 1.419], [-2.007, 10.033, 1.419], [-6.02, 6.02, 1.419], [2.007, 6.02, 1.419], [-2.007, 2.007, 1.419], [-2.007, 8.027, 2.838], [-6.02, 4.013, 2.838], [-6.02, 8.027, 2.838], [2.007, 8.027, 2.838], [-2.007, 4.013, 2.838], [0.0, 4.013, 4.257], [0.0, 8.027, 4.257], [-4.013, 4.013, 4.257], [-4.013, 8.027, 4.257], [0.0, 0.0, 4.257], [-0.007, 6.005, 5.692], [-0.104, 10.051, 5.643], [-3.903, 6.036, 5.671], [-3.955, 10.045, 5.732], [-0.069, 1.991, 5.67], [-5.988, 6.003, 6.922], [2.018, 6.07, 7.114], [-2.136, 1.982, 7.065], [-1.965, 9.761, 7.259], [-1.931, 6.221, 7.259], [-5.986, 4.016, 8.312], [-5.715, 7.954, 8.35], [1.043, 8.04, 8.406], [-2.107, 4.021, 8.444], [-1.482, 7.988, 8.827], [-3.813, 7.604, 10.101], [-4.054, 4.11, 10.109], [-1.638, 1.408, 10.332], [-7.415, 4.256, 10.3], [0.89, 3.662, 10.318], [2.129, 6.047, 10.495], [-1.138, 9.753, 10.397], [-1.368, 6.27, 10.401], [-1.509, 3.874, 10.755], [0.5, 7.86, 10.827], [-5.534, 5.86, 11.025], [-3.555, 9.923, 11.012], [-3.216, 5.569, 12.325], [-3.22, 2.224, 12.356], [0.144, 2.16, 12.378], [-5.204, 8.196, 12.424], [-1.91, 8.161, 12.377], [0.222, 5.49, 12.41], [-5.843, 3.514, 12.404], [2.849, 7.615, 12.498], [-1.533, 3.872, 13.411], [0.472, 7.883, 13.432], [-5.54, 5.865, 13.499], [-3.522, 9.882, 13.501], [-1.244, 6.224, 14.695], [-7.274, 4.236, 14.726], [-3.89, 4.148, 14.682], [2.116, 6.14, 14.734], [-1.808, 1.517, 14.703], [-3.783, 7.502, 14.712], [0.841, 3.589, 14.703], [-1.151, 9.602, 14.704], [-5.535, 5.879, 15.882], [0.482, 7.882, 15.857], [-1.524, 3.872, 15.857], [-3.527, 9.887, 15.881], [-5.261, 8.246, 17.079], [-3.262, 2.233, 17.072], [0.112, 2.134, 17.085], [-1.886, 8.147, 17.074], [-5.806, 3.506, 17.076], [0.213, 5.515, 17.078], [-3.159, 5.605, 17.067], [2.859, 7.614, 17.089], [-1.526, 3.874, 18.27], [-3.53, 9.889, 18.271], [-5.533, 5.875, 18.279], [0.486, 7.885, 18.264], [-1.251, 6.25, 19.441], [-7.277, 4.243, 19.43], [-3.888, 4.145, 19.437], [2.122, 6.151, 19.442], [-1.801, 1.499, 19.443], [-3.795, 7.514, 19.438], [0.843, 3.589, 19.438], [-1.158, 9.608, 19.438]]}}, {"contact_face": "(110)", "contact_strains_percent": [-2.5, -6.4], "area_angstrom2": 96.6, "formula": "Ge95Ni43Ta60", "electron_barrier_eV": 0.59, "hole_barrier_eV": 0.06, "interface_energy_J_per_m2": 0.75, "rough_electron_barriers_at_the_semiconductors_upper_and_lower_faces_from_the_field_in_its_middle_eV": [0.64, 0.54], "depth_of_the_deepest_atom_whose_bonding_differs_from_the_bulks_angstrom": 4.4, "k_mesh": [4, 2, 1], "largest_force_eV_per_angstrom": 0.078, "relaxation_settled": true, "thickest_mixed_layer_angstrom": 1.3, "contact_atoms": 103, "contact_atoms_over_3.6_angstrom_from_the_semiconductors": 50, "structure_from_the_learned_potential": {"lattice_angstrom": [[-8.027, 0.0, 0.0], [-4.013, -12.04, 0.0], [3.969, 0.985, 36.694]], "species": ["Ta", "Ta", "Ta", "Ta", "Ta", "Ta", "Ta", "Ta", "Ta", "Ta", "Ta", "Ta", "Ta", "Ta", "Ta", "Ni", "Ge", "Ni", "Ni", "Ni", "Ge", "Ni", "Ni", "Ni", "Ge", "Ni", "Ni", "Ni", "Ge", "Ge", "Ni", "Ni", "Ge", "Ge", "Ge", "Ge", "Ge", "Ge", "Ge", "Ge", "Ge", "Ge", "Ge", "Ge", "Ge", "Ge", "Ge", "Ge", "Ge", "Ge", "Ge", "Ge", "Ge", "Ge", "Ge", "Ge", "Ge", "Ge", "Ge", "Ge", "Ge", "Ge", "Ge", "Ge", "Ge", "Ge", "Ge", "Ge", "Ge", "Ge", "Ge", "Ge", "Ge", "Ge", "Ge", "Ge", "Ge", "Ge", "Ge", "Ge", "Ge", "Ge", "Ge", "Ge", "Ge", "Ge", "Ge", "Ge", "Ge", "Ge", "Ge", "Ge", "Ge", "Ge", "Ge", "Ge", "Ge", "Ge", "Ge", "Ge", "Ge", "Ge", "Ge", "Ge", "Ge", "Ge", "Ge", "Ge", "Ge", "Ge", "Ge", "Ge", "Ge", "Ge", "Ge", "Ge", "Ge", "Ni", "Ge", "Ni", "Ge", "Ge", "Ni", "Ni", "Ni", "Ni", "Ni", "Ge", "Ge", "Ni", "Ni", "Ni", "Ni", "Ta", "Ta", "Ta", "Ta", "Ta", "Ta", "Ta", "Ta", "Ta", "Ta", "Ta", "Ta", "Ta", "Ta", "Ta", "Ta", "Ta", "Ta", "Ta", "Ta", "Ni", "Ni", "Ni", "Ni", "Ni", "Ni", "Ni", "Ni", "Ni", "Ni", "Ta", "Ta", "Ta", "Ta", "Ta", "Ta", "Ta", "Ta", "Ta", "Ta", "Ta", "Ta", "Ta", "Ta", "Ta", "Ta", "Ta", "Ta", "Ta", "Ta", "Ni", "Ni", "Ni", "Ni", "Ni", "Ni", "Ni", "Ni", "Ni", "Ni", "Ta", "Ta", "Ta", "Ta", "Ta"], "cartesian_positions_angstrom": [[-3.326, -7.017, -14.596], [-4.63, -9.399, -14.587], [-8.635, -2.155, -14.584], [-7.326, -4.624, -14.583], [-3.328, -2.208, -14.576], [-4.637, -4.596, -14.572], [-8.642, -6.989, -14.562], [-7.342, -9.441, -14.55], [-11.336, -11.815, -14.528], [-8.652, -11.812, -14.51], [-1.94, -4.602, -13.393], [-6.012, -11.825, -13.363], [-6.031, -6.997, -13.178], [-9.957, -9.42, -13.132], [-5.98, -2.182, -13.122], [-7.997, -3.413, -12.264], [-3.981, -8.185, -12.172], [-7.99, -8.202, -12.172], [-5.981, -9.423, -12.14], [-9.997, -6.964, -12.143], [-3.926, -3.47, -12.145], [-6.004, -4.641, -12.121], [-1.965, -2.188, -12.068], [-3.979, -1.015, -12.06], [-8.027, -0.9, -12.081], [-9.981, -11.792, -12.024], [-3.974, -10.576, -12.005], [-3.981, -5.814, -11.996], [-7.939, -10.632, -11.91], [-8.027, -5.794, -11.91], [-1.811, -4.472, -10.886], [-6.044, -11.861, -10.868], [-5.472, -1.82, -10.144], [-8.316, -2.662, -10.106], [-10.598, -10.197, -10.036], [-5.459, -5.923, -10.041], [-5.214, -9.916, -9.898], [-2.842, -6.238, -9.883], [-2.901, -1.831, -9.837], [-5.928, -3.913, -8.665], [-5.93, -7.93, -8.619], [-10.119, -8.18, -8.618], [-6.029, -0.012, -8.522], [-2.091, -4.056, -8.533], [-6.016, -11.91, -8.456], [-8.026, -8.015, -7.264], [-7.997, -4.043, -7.195], [-8.047, -11.914, -7.086], [-4.011, -8.056, -7.045], [-8.019, -0.09, -7.08], [-4.051, -3.985, -7.05], [-8.023, -6.038, -5.739], [-8.025, -2.081, -5.68], [-4.01, -6.018, -5.66], [-4.01, -1.935, -5.684], [-8.029, -9.94, -5.683], [-4.019, -10.092, -5.67], [-6.02, -10.033, -4.257], [-6.02, -6.02, -4.257], [-10.033, -10.033, -4.257], [-2.007, -6.02, -4.257], [-2.007, -2.007, -4.257], [-6.02, -2.007, -4.257], [-6.02, -8.027, -2.838], [-6.02, -4.013, -2.838], [-10.033, -8.027, -2.838], [-2.007, -4.013, -2.838], [-2.007, 0.0, -2.838], [-6.02, 0.0, -2.838], [-4.013, -12.04, -1.419], [-4.013, -8.027, -1.419], [-8.027, -12.04, -1.419], [-8.027, -8.027, -1.419], [-8.027, -4.013, -1.419], [-4.013, -4.013, -1.419], [-4.013, -10.033, 0.0], [-4.013, -6.02, 0.0], [-8.027, -10.033, 0.0], [-8.027, -6.02, 0.0], [-8.027, -2.007, 0.0], [-4.013, -2.007, 0.0], [-6.02, -2.007, 1.419], [-10.033, -10.033, 1.419], [-2.007, -2.007, 1.419], [-6.02, -10.033, 1.419], [-6.02, -6.02, 1.419], [-2.007, -6.02, 1.419], [-6.02, 0.0, 2.838], [-10.033, -8.027, 2.838], [-2.007, 0.0, 2.838], [-6.02, -8.027, 2.838], [-6.02, -4.013, 2.838], [-2.007, -4.013, 2.838], [-4.013, -4.013, 4.257], [-8.027, -12.04, 4.257], [-8.027, -4.013, 4.257], [-4.013, -12.04, 4.257], [-4.013, -8.027, 4.257], [-8.027, -8.027, 4.257], [-4.024, -2.025, 5.767], [-8.016, -10.017, 5.768], [-7.996, -1.994, 5.662], [-4.043, -10.046, 5.663], [-4.043, -5.981, 5.646], [-8.006, -6.06, 5.646], [-2.012, -6.025, 6.979], [-6.026, -6.026, 7.092], [-1.945, -1.998, 7.135], [-10.096, -10.05, 7.137], [-6.061, -2.058, 7.228], [-5.98, -9.991, 7.229], [-9.238, -4.016, 8.379], [-2.808, -8.038, 8.386], [-6.438, -0.0, 8.576], [-1.598, -0.012, 8.577], [-6.565, -4.138, 8.6], [-5.491, -7.912, 8.602], [-10.038, -6.024, 9.345], [-8.033, -12.042, 10.245], [-12.047, -12.04, 10.322], [-8.092, -7.208, 10.384], [-3.961, -4.836, 10.384], [-6.028, -6.021, 10.444], [-4.02, -7.244, 10.484], [-8.036, -4.8, 10.487], [-4.009, -2.403, 10.596], [-8.045, -9.639, 10.596], [-8.044, -2.368, 10.603], [-4.011, -9.676, 10.606], [-2.005, -3.622, 10.598], [-6.008, -1.18, 10.627], [-10.05, -8.42, 10.603], [-6.048, -10.861, 10.624], [-5.998, -3.649, 11.571], [-6.057, -8.392, 11.575], [-2.061, -1.205, 11.632], [-9.992, -10.834, 11.632], [-10.039, -6.019, 11.815], [-7.37, -6.026, 12.938], [-4.681, -6.014, 12.939], [-7.385, -10.854, 12.973], [-4.667, -1.186, 12.973], [-8.68, -8.397, 12.994], [-3.371, -3.643, 12.993], [-7.377, -1.201, 12.998], [-4.675, -10.838, 12.998], [-3.375, -8.446, 13.023], [-8.677, -3.594, 13.022], [-10.038, -6.022, 14.484], [-6.031, -8.426, 14.367], [-2.014, -1.207, 14.396], [-10.036, -10.833, 14.397], [-6.02, -3.615, 14.364], [-2.015, -3.61, 15.26], [-6.027, -6.024, 15.238], [-6.03, -10.838, 15.246], [-10.036, -8.436, 15.264], [-6.022, -1.206, 15.245], [-8.02, -4.818, 15.277], [-4.032, -7.229, 15.277], [-8.033, -0.002, 15.273], [-8.029, -9.633, 15.274], [-4.023, -2.41, 15.27], [-8.025, -2.41, 16.129], [-4.034, -4.813, 16.141], [-4.026, -9.632, 16.132], [-8.018, -7.231, 16.152], [-8.032, -12.041, 16.135], [-2.655, -2.374, 17.551], [-6.668, -4.785, 17.557], [-6.669, -9.601, 17.559], [-2.657, -7.194, 17.558], [-10.684, -12.006, 17.55], [-9.395, -4.854, 17.554], [-5.383, -7.262, 17.558], [-1.37, -0.034, 17.552], [-9.395, -9.669, 17.56], [-5.382, -2.443, 17.551], [-4.008, -4.824, 18.968], [-8.031, -7.23, 18.987], [-8.018, -12.041, 18.969], [-4.034, -9.63, 18.967], [-8.044, -2.4, 18.961], [-4.005, -2.401, 19.827], [-8.042, -4.823, 19.828], [-8.023, -9.634, 19.843], [-4.024, -7.234, 19.842], [-8.045, -0.003, 19.839], [-2.01, -3.613, 19.854], [-6.025, -6.035, 19.854], [-6.025, -10.838, 19.879], [-10.046, -8.429, 19.858], [-6.026, -1.201, 19.844], [-2.009, -1.204, 20.752], [-6.023, -3.612, 20.622], [-6.022, -8.434, 20.76], [-10.046, -6.026, 20.732], [-10.044, -10.837, 20.647]]}, "structure_relaxed_in_r2scan": {"lattice_angstrom": [[-8.027, 0.0, 0.0], [-4.013, -12.04, 0.0], [3.965, 0.982, 36.732]], "species": ["Ta", "Ta", "Ta", "Ta", "Ta", "Ta", "Ta", "Ta", "Ta", "Ta", "Ta", "Ta", "Ta", "Ta", "Ta", "Ni", "Ge", "Ni", "Ni", "Ni", "Ge", "Ni", "Ni", "Ni", "Ge", "Ni", "Ni", "Ni", "Ge", "Ge", "Ni", "Ni", "Ge", "Ge", "Ge", "Ge", "Ge", "Ge", "Ge", "Ge", "Ge", "Ge", "Ge", "Ge", "Ge", "Ge", "Ge", "Ge", "Ge", "Ge", "Ge", "Ge", "Ge", "Ge", "Ge", "Ge", "Ge", "Ge", "Ge", "Ge", "Ge", "Ge", "Ge", "Ge", "Ge", "Ge", "Ge", "Ge", "Ge", "Ge", "Ge", "Ge", "Ge", "Ge", "Ge", "Ge", "Ge", "Ge", "Ge", "Ge", "Ge", "Ge", "Ge", "Ge", "Ge", "Ge", "Ge", "Ge", "Ge", "Ge", "Ge", "Ge", "Ge", "Ge", "Ge", "Ge", "Ge", "Ge", "Ge", "Ge", "Ge", "Ge", "Ge", "Ge", "Ge", "Ge", "Ge", "Ge", "Ge", "Ge", "Ge", "Ge", "Ge", "Ge", "Ge", "Ge", "Ge", "Ni", "Ge", "Ni", "Ge", "Ge", "Ni", "Ni", "Ni", "Ni", "Ni", "Ge", "Ge", "Ni", "Ni", "Ni", "Ni", "Ta", "Ta", "Ta", "Ta", "Ta", "Ta", "Ta", "Ta", "Ta", "Ta", "Ta", "Ta", "Ta", "Ta", "Ta", "Ta", "Ta", "Ta", "Ta", "Ta", "Ni", "Ni", "Ni", "Ni", "Ni", "Ni", "Ni", "Ni", "Ni", "Ni", "Ta", "Ta", "Ta", "Ta", "Ta", "Ta", "Ta", "Ta", "Ta", "Ta", "Ta", "Ta", "Ta", "Ta", "Ta", "Ta", "Ta", "Ta", "Ta", "Ta", "Ni", "Ni", "Ni", "Ni", "Ni", "Ni", "Ni", "Ni", "Ni", "Ni", "Ta", "Ta", "Ta", "Ta", "Ta"], "cartesian_positions_angstrom": [[-3.32, -7.027, -14.589], [-4.631, -9.39, -14.576], [-8.633, -2.168, -14.587], [-7.318, -4.634, -14.587], [-3.313, -2.199, -14.559], [-4.624, -4.581, -14.579], [-8.636, -6.996, -14.56], [-7.35, -9.45, -14.562], [-11.343, -11.821, -14.538], [-8.657, -11.816, -14.509], [-1.935, -4.597, -13.387], [-6.018, -11.826, -13.35], [-6.021, -7.012, -13.17], [-9.967, -9.431, -13.13], [-5.973, -2.198, -13.109], [-8.005, -3.428, -12.268], [-3.972, -8.191, -12.15], [-7.986, -8.21, -12.172], [-5.977, -9.427, -12.142], [-9.992, -6.972, -12.156], [-3.932, -3.468, -12.122], [-5.993, -4.642, -12.142], [-1.962, -2.18, -12.074], [-3.966, -0.995, -12.052], [-8.012, -0.908, -12.093], [-9.978, -11.812, -12.051], [-3.974, -10.602, -12.027], [-3.968, -5.811, -12.02], [-7.948, -10.623, -11.894], [-8.017, -5.804, -11.892], [-1.839, -4.472, -10.896], [-6.021, -11.874, -10.876], [-5.531, -1.825, -10.136], [-8.409, -2.654, -10.105], [-10.593, -10.173, -10.056], [-5.475, -5.92, -10.062], [-5.212, -9.934, -9.876], [-2.845, -6.241, -9.887], [-2.926, -1.792, -9.815], [-5.903, -3.924, -8.649], [-5.947, -7.927, -8.631], [-10.13, -8.181, -8.606], [-6.051, 0.003, -8.532], [-2.082, -4.076, -8.515], [-6.037, -11.878, -8.43], [-8.031, -8.022, -7.248], [-7.987, -4.026, -7.186], [-8.073, -11.935, -7.08], [-4.03, -8.054, -7.06], [-8.028, -0.077, -7.079], [-4.046, -3.985, -7.038], [-8.018, -6.037, -5.736], [-8.024, -2.067, -5.674], [-4.008, -6.03, -5.664], [-4.008, -1.945, -5.676], [-8.034, -9.953, -5.68], [-4.022, -10.076, -5.673], [-6.02, -10.033, -4.257], [-6.02, -6.02, -4.257], [-10.033, -10.033, -4.257], [-2.007, -6.02, -4.257], [-2.007, -2.007, -4.257], [-6.02, -2.007, -4.257], [-6.02, -8.027, -2.838], [-6.02, -4.013, -2.838], [-10.033, -8.027, -2.838], [-2.007, -4.013, -2.838], [-2.007, 0.0, -2.838], [-6.02, 0.0, -2.838], [-4.013, -12.04, -1.419], [-4.013, -8.027, -1.419], [-8.027, -12.04, -1.419], [-8.027, -8.027, -1.419], [-8.027, -4.013, -1.419], [-4.013, -4.013, -1.419], [-4.013, -10.033, 0.0], [-4.013, -6.02, 0.0], [-8.027, -10.033, 0.0], [-8.027, -6.02, 0.0], [-8.027, -2.007, 0.0], [-4.013, -2.007, 0.0], [-6.02, -2.007, 1.419], [-10.033, -10.033, 1.419], [-2.007, -2.007, 1.419], [-6.02, -10.033, 1.419], [-6.02, -6.02, 1.419], [-2.007, -6.02, 1.419], [-6.02, 0.0, 2.838], [-10.033, -8.027, 2.838], [-2.007, 0.0, 2.838], [-6.02, -8.027, 2.838], [-6.02, -4.013, 2.838], [-2.007, -4.013, 2.838], [-4.013, -4.013, 4.257], [-8.027, -12.04, 4.257], [-8.027, -4.013, 4.257], [-4.013, -12.04, 4.257], [-4.013, -8.027, 4.257], [-8.027, -8.027, 4.257], [-4.037, -2.028, 5.752], [-8.004, -10.013, 5.752], [-8.02, -1.996, 5.661], [-4.021, -10.044, 5.66], [-4.049, -5.984, 5.642], [-7.995, -6.056, 5.641], [-2.009, -6.022, 6.95], [-6.022, -6.022, 7.096], [-1.967, -1.984, 7.139], [-10.075, -10.059, 7.139], [-6.082, -2.05, 7.201], [-5.959, -9.993, 7.2], [-9.258, -4.03, 8.346], [-2.788, -8.014, 8.348], [-6.411, -0.007, 8.596], [-1.622, 0.006, 8.596], [-6.577, -4.119, 8.589], [-5.47, -7.924, 8.589], [-10.038, -6.022, 9.351], [-8.031, -12.042, 10.181], [-12.044, -12.04, 10.338], [-8.084, -7.216, 10.35], [-3.966, -4.826, 10.347], [-6.025, -6.022, 10.416], [-4.019, -7.225, 10.487], [-8.03, -4.816, 10.487], [-4.0, -2.408, 10.597], [-8.047, -9.634, 10.594], [-8.04, -2.361, 10.576], [-4.008, -9.681, 10.577], [-1.999, -3.628, 10.593], [-5.994, -1.185, 10.657], [-10.05, -8.414, 10.596], [-6.056, -10.858, 10.658], [-6.0, -3.642, 11.54], [-6.049, -8.402, 11.543], [-2.071, -1.217, 11.62], [-9.977, -10.824, 11.619], [-10.039, -6.021, 11.79], [-7.365, -6.016, 12.913], [-4.685, -6.026, 12.915], [-7.392, -10.846, 12.977], [-4.658, -1.195, 12.973], [-8.669, -8.384, 12.998], [-3.38, -3.657, 12.997], [-7.379, -1.21, 12.99], [-4.668, -10.834, 12.988], [-3.371, -8.452, 13.008], [-8.68, -3.589, 13.005], [-10.035, -6.022, 14.522], [-6.034, -8.436, 14.386], [-2.025, -1.203, 14.423], [-10.024, -10.836, 14.424], [-6.018, -3.607, 14.379], [-2.015, -3.609, 15.265], [-6.026, -6.021, 15.224], [-6.024, -10.832, 15.252], [-10.034, -8.436, 15.268], [-6.024, -1.209, 15.249], [-8.013, -4.807, 15.286], [-4.037, -7.235, 15.285], [-8.031, 0.0, 15.284], [-8.024, -9.625, 15.303], [-4.026, -2.417, 15.296], [-8.031, -2.404, 16.125], [-4.047, -4.818, 16.141], [-4.019, -9.635, 16.13], [-8.006, -7.226, 16.153], [-8.031, -12.041, 16.131], [-2.645, -2.383, 17.562], [-6.656, -4.791, 17.574], [-6.661, -9.611, 17.574], [-2.651, -7.202, 17.561], [-10.675, -12.011, 17.562], [-9.402, -4.846, 17.56], [-5.394, -7.251, 17.564], [-1.377, -0.022, 17.567], [-9.403, -9.662, 17.583], [-5.389, -2.434, 17.566], [-3.997, -4.825, 18.992], [-8.034, -7.229, 19.014], [-8.013, -12.044, 18.99], [-4.046, -9.633, 18.994], [-8.046, -2.399, 18.984], [-3.997, -2.395, 19.839], [-8.045, -4.826, 19.844], [-8.02, -9.627, 19.862], [-4.026, -7.234, 19.842], [-8.05, -0.01, 19.856], [-2.003, -3.611, 19.88], [-6.025, -6.036, 19.875], [-6.03, -10.842, 19.911], [-10.047, -8.424, 19.881], [-6.024, -1.2, 19.87], [-2.007, -1.21, 20.768], [-6.02, -3.617, 20.617], [-6.017, -8.426, 20.754], [-10.055, -6.031, 20.733], [-10.046, -10.834, 20.642]]}}], "notes_on_the_results": {"notes": ["at hole barriers under 0.02 eV the Fermi level is inside r²SCAN's own valence band, whose holes may hold the barrier up", "in 2 of its 3 cells the two crystals have mixed, so the interface isn't abrupt: the barrier there is that of the mixed layer found, and not of the contact's own crystal and face, and the interface energy includes the heat of that reaction, as far as this thin cell and short search let it go", "the search could add or remove atoms at the chemical potentials given, as if from a reservoir, and the interface energy includes what that gained; had the two crystals been their only source, with pure elements left over, the same cells would give 0.87 J/m², or less if those elements reacted in turn"]}, "run_times": ["structure search with the learned potential PET-MAD, 3 runs (143 to 198 atoms): 922 to 1,200 s each on 16 vCPUs (AMD EPYC).", "r²SCAN relaxation in our DFT code, 2 runs (143 to 173 atoms): 236 to 271 s each on 16 vCPUs (AMD EPYC).", "r²SCAN single point in our DFT code (173 atoms): 1,114 s on 60 vCPUs (Intel Xeon).", "r²SCAN single point in our DFT code, 2 runs (143 to 198 atoms): 161 to 164 s each on 60 vCPUs (AMD EPYC).", "r²SCAN relaxation in our DFT code (198 atoms): 173 s on 60 vCPUs (AMD EPYC)."]}